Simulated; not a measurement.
{"formula": "YSc2RhIn3Ge2", "space_group": "Amm2", "property": "electric field gradients and quadrupole couplings", "method": {"name": "r²SCAN", "program": "dft", "known_error": "In our tests on 74 crystals, 83 quadrupole couplings of various elements lay typically 10% from the measured ones, and within 25% four times in five, though small ones can be far off."}, "notes": ["The gradients are for atoms at rest. Vzz is the tensor's principal value of largest size. A coupling is the size of eQVzz/h, for the isotope's tabulated quadrupole moment Q (Stone, IAEA, INDC(NDS)-0833, 2021). A site's number counts its element's sites in the structure's order.", "Spin–orbit coupling is left out, which can move the gradients at and beside In. In our tests it moved some heavy elements' by next to nothing, and Bi's in Bi₂Se₃ by over half."], "caution": "Some of these results are doubtful; see the notes after them.", "structure": {"cell": {"a": 4.192, "b": 12.397, "c": 7.106}, "sites": [["Y", "2a", 0, 0, 0], ["Sc", "4d", 0, 0.2023, 0.3918], ["Rh", "2a", 0, 0, 0.582], ["In", "2b", 0.5, 0, 0.3436], ["In", "4e", 0.5, 0.1241, 0.7121], ["Ge", "4e", 0.5, 0.1702, 0.0919]], "relaxed_in": "r²SCAN", "starting_structure": "a calculated one from the Open Quantum Materials Database"}, "values": {"sites": {"Y": {"Vzz_1e21_V_per_m2": 2.35, "asymmetry": 0.74}, "Sc": {"Vzz_1e21_V_per_m2": -1.29, "asymmetry": 0.68, "isotope": "45Sc", "quadrupole_coupling_size_MHz": 6.86, "highest_NQR_line_MHz": 1.4}, "Rh": {"Vzz_1e21_V_per_m2": 3.02, "asymmetry": 0.42}, "In1": {"Vzz_1e21_V_per_m2": -16.1, "asymmetry": 0.46, "Vzz_axis": "along a", "isotope": "115In", "quadrupole_coupling_size_MHz": 301, "highest_NQR_line_MHz": 49.3}, "In2": {"Vzz_1e21_V_per_m2": -13.5, "asymmetry": 0.31, "Vzz_axis": "along a", "isotope": "115In", "quadrupole_coupling_size_MHz": 252, "highest_NQR_line_MHz": 41.7}, "Ge": {"Vzz_1e21_V_per_m2": -7.89, "asymmetry": 0.29, "isotope": "73Ge", "quadrupole_coupling_size_MHz": 37.4, "highest_NQR_line_MHz": 6.19}}}, "ground_state": {"method": "r²SCAN", "program": "dft", "energy_above_hull_meV_per_atom": 51, "magnetic_order": "none"}, "notes_on_the_results": {"notes": ["By Löwdin's projections, In1's p orbital along the axis of Vzz holds 0.95 electrons, and the two across it 0.67 each on average; In2's p orbital along the axis of Vzz holds 0.95 electrons, and the two across it 0.68 each on average. These counts move charge from anions to cations, so they compare only between sites with like neighbours, and to about 0.03 electron. In our tests such counts followed large changes of a gradient, but not always those of about 10%.", "At Y, Sc, Rh and Ge, a coarser mesh of k-points may change the gradient by up to a quarter, or by 0.04 × 10²¹ V/m² where it is small."]}, "run_times": {"this_property": ["r²SCAN single point with electric field gradients, 2 runs (9 atoms): 14 s (1,056 k-points) and 32 s (2,112 k-points) on 16 vCPUs (AMD EPYC).", "r²SCAN single point (9 atoms, 480 k-points): 36 s on 4 vCPUs (AMD EPYC).", "Together these used 15 vCPU-minutes."]}}